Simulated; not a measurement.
{"formula": "Zr10Sn3Bi3", "space_group": "P-62m", "property": "plasma frequency and Fermi velocity", "method": {"name": "r²SCAN", "program": "The DFT code and BoltzTraP2 26.3.1", "known_error": "In our tests on 28 metals, its plasma frequencies missed the measured ones by 13% in the median and were mostly too high, most of all in the magnets Fe and FeSn, at 1.7 and 2.6 times the measured."}, "notes": ["BoltzTraP2 interpolated the bands from 144 irreducible k-points. The sums over the Fermi surface are at 300 K, without spin–orbit coupling. The plasma frequency is Drude's, unscreened. All electrons are taken to have one mean free path λ, which isn't calculated. Correlations that make electrons heavier are left out."], "values": {"plasma_frequency_eV": 2.27, "rms_fermi_velocity_1e5_m_per_s": 2.81, "resistivity_times_mean_free_path_1e-16_ohm_m2": 32.0, "lowest_plasma_frequency_eV": 1.21, "highest_plasma_frequency_eV": 3.54, "resistivity_times_mean_free_path_along_best_axis_1e-16_ohm_m2": 15.4, "resistivity_times_mean_free_path_along_worst_axis_1e-16_ohm_m2": 70.0}, "structure": {"cell": {"a": 8.596, "c": 5.822}, "sites": [["Zr", "3f", 0.2569, 0, 0], ["Zr", "3g", 0.7574, 0, 0.5], ["Zr", "4h", "1/3", "2/3", 0.245], ["Sn", "3f", 0.6162, 0, 0], ["Bi", "3g", 0.3941, 0, 0.5]], "relaxed_in": "r²SCAN", "starting_structure": "a calculated one from the Alexandria database"}, "ground_state": {"method": "r²SCAN", "program": "dft", "energy_above_hull_meV_per_atom": 8, "magnetic_order": "none"}, "notes_on_the_results": {"notes": ["The plasma frequency is 1.21 eV in the ab plane and 3.54 along c, with a root mean square of 2.27. On their own k-mesh, these sums have 0.58 states per eV and atom at the Fermi level.", "The resistivity times λ is 70.0 × 10⁻¹⁶ Ω m² in the ab plane and 15.4 along c, with a harmonic mean of 32.0."]}, "run_times": {"this_property": ["r²SCAN single point with band energies, 5 runs (16 atoms, 175 k-points): from 19 s (bands at 60 k-points) to 78 s (bands at 320 k-points) on 16 vCPUs (AMD EPYC), summing to 3.8 min.", "BoltzTraP2, band interpolation and Boltzmann transport, 3 runs (16 atoms): from 2 s (8 bands, 35 irreducible k-points) to 3 s (9 bands, 144 irreducible k-points) on 4 vCPUs (Intel Xeon), summing to 7 s.", "Together these used 61 vCPU-minutes."]}}